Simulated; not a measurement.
{"formula": "CsMgAsO4·6H2O", "space_group": "F-43m", "property": "infrared spectrum", "method": {"name": "r²SCAN, from the harmonic vibrations at Γ and the Born charges", "program": "dft", "known_error": "In our tests of r²SCAN on 200 measured infrared and Raman lines of 41 crystals, half of the frequencies were within 1.6% and nine in ten within 7%, soft ones worst, but no intensity was compared with a measurement."}, "notes": ["Only a few kinds of bond are examined in naming a mode's motion, so it may also stretch others.", "The lines are at their harmonic, transverse frequencies, and a negative one is imaginary. Stability away from Γ wasn't calculated. Intensities are areas, averaged over directions and for a mole of the formula as it's written. A relative one has the largest as 100, and is null where symmetry forbids the line. Only the main shares of the kinetic energy are given.", "Harmonic stretches of bonds to H lie several per cent above the real ones.", "The remaining notes are on the crystal's structure and ground state.", "The gap in r²SCAN is typically 20 to 30% too narrow, by our tests."], "caution": "Some of these results are doubtful; see the notes after them.", "values": {"infrared_active_lines": 12, "strongest_line_cm-1": null, "as_calculated_for_the_unstable_structure": {"strongest_line_cm-1": 3136, "its_intensity_km_per_mol": 23876, "total_intensity_km_per_mol": 35694, "highest_polar_longitudinal_frequency_cm-1": 3288, "lines": [{"frequency_cm-1": -43, "symmetry": "T1", "relative_intensity": null, "raman_active": false, "kinetic_energy": "O 97%", "motion": "shifts H₂O groups"}, {"frequency_cm-1": 20, "symmetry": "T2", "relative_intensity": 0, "raman_active": true, "kinetic_energy": "Cs 66%, O 22%"}, {"frequency_cm-1": 96, "symmetry": "T1", "relative_intensity": null, "raman_active": false, "kinetic_energy": "O 96%", "motion": "turns AsO₄ groups"}, {"frequency_cm-1": 118, "symmetry": "T2", "relative_intensity": 0, "raman_active": true, "kinetic_energy": "O 67%, As 24%"}, {"frequency_cm-1": 207, "symmetry": "T2", "relative_intensity": 0, "raman_active": true, "kinetic_energy": "O 60%, Mg 29%", "motion": "shifts H₂O groups"}, {"frequency_cm-1": 260, "symmetry": "E", "relative_intensity": null, "raman_active": true, "kinetic_energy": "O 92%", "motion": "shifts H₂O groups"}, {"frequency_cm-1": 285, "symmetry": "T1", "relative_intensity": null, "raman_active": false, "kinetic_energy": "O 90%", "motion": "shifts H₂O groups"}, {"frequency_cm-1": 314, "symmetry": "T2", "relative_intensity": 4, "raman_active": true, "kinetic_energy": "O 88%", "motion": "shifts H₂O groups"}, {"frequency_cm-1": 380, "symmetry": "T2", "relative_intensity": 4, "raman_active": true, "kinetic_energy": "O 54%, Mg 28%, As 16%", "motion": "bends AsO₄ groups"}, {"frequency_cm-1": 391, "symmetry": "A1", "relative_intensity": null, "raman_active": true, "kinetic_energy": "O 91%", "motion": "shifts H₂O groups"}, {"frequency_cm-1": 424, "symmetry": "E", "relative_intensity": null, "raman_active": true, "kinetic_energy": "O 95%", "motion": "bends AsO₄ groups"}, {"frequency_cm-1": 470, "symmetry": "T2", "relative_intensity": 0, "raman_active": true, "kinetic_energy": "O 64%, Mg 27%", "motion": "stretches Mg–O"}, {"frequency_cm-1": 744, "symmetry": "T1", "relative_intensity": null, "raman_active": false, "kinetic_energy": "H 97%", "motion": "turns H₂O groups"}, {"frequency_cm-1": 757, "symmetry": "A2", "relative_intensity": null, "raman_active": false, "kinetic_energy": "H 100%", "motion": "turns H₂O groups"}, {"frequency_cm-1": 782, "symmetry": "T2", "relative_intensity": 5, "raman_active": true, "kinetic_energy": "O 74%, As 22%", "motion": "stretches As–O antisymmetrically"}, {"frequency_cm-1": 804, "symmetry": "A1", "relative_intensity": null, "raman_active": true, "kinetic_energy": "O 100%", "motion": "stretches As–O symmetrically"}, {"frequency_cm-1": 816, "symmetry": "T1", "relative_intensity": null, "raman_active": false, "kinetic_energy": "H 97%", "motion": "turns H₂O groups"}, {"frequency_cm-1": 839, "symmetry": "T2", "relative_intensity": 8, "raman_active": true, "kinetic_energy": "H 96%", "motion": "turns H₂O groups"}, {"frequency_cm-1": 878, "symmetry": "T1", "relative_intensity": null, "raman_active": false, "kinetic_energy": "H 98%", "motion": "turns H₂O groups"}, {"frequency_cm-1": 901, "symmetry": "E", "relative_intensity": null, "raman_active": true, "kinetic_energy": "H 97%", "motion": "turns H₂O groups"}, {"frequency_cm-1": 929, "symmetry": "T2", "relative_intensity": 5, "raman_active": true, "kinetic_energy": "H 91%", "motion": "turns H₂O groups"}, {"frequency_cm-1": 1667, "symmetry": "E", "relative_intensity": null, "raman_active": true, "kinetic_energy": "H 94%", "motion": "bends H₂O groups"}, {"frequency_cm-1": 1687, "symmetry": "T2", "relative_intensity": 0, "raman_active": true, "kinetic_energy": "H 94%", "motion": "bends H₂O groups"}, {"frequency_cm-1": 1741, "symmetry": "A1", "relative_intensity": null, "raman_active": true, "kinetic_energy": "H 95%", "motion": "bends H₂O groups"}, {"frequency_cm-1": 3103, "symmetry": "T1", "relative_intensity": null, "raman_active": false, "kinetic_energy": "H 91%", "motion": "stretches O–H antisymmetrically"}, {"frequency_cm-1": 3132, "symmetry": "E", "relative_intensity": null, "raman_active": true, "kinetic_energy": "H 96%", "motion": "stretches O–H symmetrically"}, {"frequency_cm-1": 3136, "symmetry": "T2", "relative_intensity": 100, "raman_active": true, "kinetic_energy": "H 94%", "motion": "stretches O–H"}, {"frequency_cm-1": 3216, "symmetry": "T2", "relative_intensity": 21, "raman_active": true, "kinetic_energy": "H 93%", "motion": "stretches O–H"}, {"frequency_cm-1": 3307, "symmetry": "A1", "relative_intensity": null, "raman_active": true, "kinetic_energy": "H 96%", "motion": "stretches O–H symmetrically"}]}}, "structure": {"cell": {"a": 10.169}, "sites": [["Cs", "4a", 0, 0, 0], ["Mg", "4c", 0.25, 0.25, 0.25], ["H", "48h", 0.1938, 0.1938, 0.5102], ["As", "4b", 0.5, 0.5, 0.5], ["O", "16e", 0.5961, 0.5961, 0.5961], ["O", "24g", 0.0462, 0.25, 0.25]], "relaxed_in": "r²SCAN", "starting_structure": "a measured one from the Crystallography Open Database"}, "ground_state": {"method": "r²SCAN", "program": "dft", "energy_above_hull_meV_per_atom": 0, "magnetic_order": "none"}, "notes_on_the_results": {"notes": ["By symmetry, the optical modes are 4A1 + 5E, seen in Raman spectra alone; 12T2, seen in both Raman and infrared spectra; and A2 + 7T1, seen in neither.", "No line or strength counts as a value, since the structure is unstable.", "The Born charges, as means over directions and each element's atoms, are 1.28 for Cs, 1.96 for Mg, 0.69 for H, 3.06 for As and −1.46 for O. A line's dipole needn't follow from the mean Born charges, since their principal values run from 0.19 to 1.57 for H and from −2.23 to −0.92 for O. A flat surface's strongest phonon polariton, at which the permittivity is −1, lies at 3256 cm⁻¹, and most of its motion is that of lines of higher frequency than the one at 3136 cm⁻¹.", "An imaginary frequency means that in r²SCAN the crystal would distort along that vibration. Moving the atoms along the vibration at 43i cm⁻¹ would lower the space group to I-4, R3 or Cm, or further, depending on how its components are combined.", "The polar mode at 20 cm⁻¹ is so soft that a small error in the forces would move it far."]}, "run_times": {"this_property": ["r²SCAN DFPT Γ-point phonons, permittivity and Born charges with their ground state (25 atoms, 4×4×4 k-mesh, further k-points of its own for the field's response): 42 s on 16 vCPUs (Intel Xeon)."]}}